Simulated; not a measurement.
{"material": "Zn(0001) on La₂SiO₅(100) (X1 oxyorthosilicate structure)", "family": "metal films on oxides and halides", "design": {"metal": "Zn(0001)", "substrate": "La2SiO5(100)"}, "interface": "Zn(0001) on La₂SiO₅(100) (X1 oxyorthosilicate structure)", "metal_structure": "hcp", "model": "A clean film on a clean face, at 0 K. It is strained to a common cell with at least six of its atoms to a layer, and never to a smaller one or a multiple of that, even where the two lattices match, so it usually meets the face at many different sites. The work of adhesion is the work to part them, or twice the metal's surface energy if that is less. The contact angle follows from it by the Young–Dupré equation.", "method": "r²SCAN+rVV10 with PAW at 450 eV, in the DFT code. The learned potential PET-MAD searched for the face's reconstruction and the film's placing, and DFT relaxed the lowest that it found, with the ceramic's lower half held and the film's outer layers rigid. There is no dipole correction. Each material's crystal and surface energy, and an insulator's band edges, were calculated once beforehand, and aren't among this design's timed runs.", "check_against_measurements": {"summary": "The work of adhesion was compared with published wetting, mostly read at second hand (Harding 1970, Ogino 1973, Li 1992, Gladkikh 2015, and others). Nearly all is of liquid drops, whose works were divided by 0.78, the median ratio of the liquids' measured tensions to the calculated surface energies. On 46 pairs, changes were 0.73 J/m² off, against 0.84 for predicting none, but changes of substrate alone were no better than predicting none, and Fe, Co and Ni on silica came out about 1 J/m² too low. So the least change is supported only for a change of metal. A single contact angle, fitted to all pairs, does better, at 0.60. Pairs that reacted in the laboratory were left out, though some are allowed here, such as Ti on MgO. The angle was not scored, and the height and the barrier are unchecked. Three pairs that were found later, on Y₂O₃ and BaTiO₃, were missed by 0.4 to 0.6 J/m², and leave those figures nearly as they are. Only 16 of the listed crystals were compared, so the rest are unchecked, as are films of Sb, Bi and compounds.", "properties": {"work of adhesion": {"bar": "missed, with an error in a change of 0.73 J/m² where at most 0.45 was allowed, and 73% of signs right where 80% were needed", "least_change_taken_as_resolved": "0.8 J/m²"}}, "failed": {"a work of adhesion's change between two substrates": "an error in a change of 0.68 J/m², against a bar of 0.45 and 0.60 for predicting no change"}}, "work_of_adhesion_J_per_m2": 0.76, "work_to_part_J_per_m2": 0.76, "work_to_part_before_sides_relax_J_per_m2": 1.34, "work_to_part_by_PET_MAD_J_per_m2": 0.54, "given_back_as_sides_relax_J_per_m2": {"film": 0.29, "ceramic": 0.28}, "contact_angle_degrees": 71, "metal_surface_energy_J_per_m2": 0.58, "ceramic_surface_energy_mean_of_both_faces_J_per_m2": 1.08, "first_layer_above_highest_ceramic_atom_angstrom": 2.63, "first_layer_to_nearest_ceramic_atom": {"Zn–O": {"least_angstrom": 2.03, "mean_angstrom": 3.23, "film_atoms": 17, "film_atoms_near_the_least": 4, "near_means_within_angstrom": 0.35}, "Zn–La": {"least_angstrom": 3.32, "mean_angstrom": 3.66, "film_atoms": 17, "film_atoms_near_the_least": 9, "near_means_within_angstrom": 0.35}, "Zn–Si": {"least_angstrom": 3.04, "mean_angstrom": 4.09, "film_atoms": 17, "film_atoms_near_the_least": 4, "near_means_within_angstrom": 0.35}}, "in_the_top_angstrom_of_a_cell_of_the_bare_face": "6 O, 2 La and 2 Si", "area_angstrom2": 104.9, "film_principal_strains": [0.0381, 0.0023], "angle_as_laid_between_film_shortest_in_plane_bond_and_face_shortest_repeat_degrees": 19.5, "k_mesh": [4, 2, 1], "electron_barrier_with_HSE06_edges_eV": 2.63, "ceramic_HSE06_gap_on_its_mesh_eV": 6.28, "barrier_range_over_the_middle_atoms_eV": 0.66, "barrier_definition": "The bulk's HSE06 conduction edge, lined up on the electrostatic potential at the slab's middle atoms, less the slab's r²SCAN+rVV10 Fermi level. The range is the span of those atoms' line-ups. That span is between single sites of a thin, relaxed slab, and isn't the mean's error. In 173 test designs the innermost atoms alone moved the mean by at most about 0.25 eV.", "bulk_HSE06_and_r2SCAN_edges_seconds_on_16_CPUs": 377, "crystals": ["La₂SiO₅ is indexed in P21/c, with a = 9.288 Å, b = 7.463 Å, c = 7.031 Å, β = 108.5°, as DFT relaxed it. It started from the Materials Project's entry mp-5152, which PET-MAD relaxed first."], "structure_relaxed_by_PET_MAD": {"cell_angstrom": [[0.0, 7.031, 0.0], [-14.926, 0.0, 0.0], [0.0, 0.0, 27.736]], "elements": ["O", "O", "O", "O", "La", "La", "La", "La", "O", "O", "O", "O", "Si", "Si", "Si", "Si", "O", "O", "O", "O", "O", "O", "O", "O", "O", "O", "O", "O", "La", "La", "La", "La", "La", "La", "La", "La", "O", "O", "O", "O", "O", "O", "O", "O", "O", "O", "O", "O", "Si", "Si", "Si", "Si", "O", "O", "O", "O", "La", "La", "La", "La", "O", "O", "O", "O", "Zn", "Zn", "Zn", "Zn", "Zn", "Zn", "Zn", "Zn", "Zn", "Zn", "Zn", "Zn", "Zn", "Zn", "Zn", "Zn", "Zn", "Zn", "Zn", "Zn", "Zn", "Zn", "Zn", "Zn", "Zn", "Zn", "Zn", "Zn", "Zn", "Zn", "Zn", "Zn", "Zn", "Zn", "Zn", "Zn", "Zn", "Zn", "Zn", "Zn", "Zn", "Zn", "Zn", "Zn", "Zn", "Zn", "Zn", "Zn", "Zn", "Zn", "Zn", "Zn", "Zn", "Zn", "Zn", "Zn", "Zn", "Zn", "Zn", "Zn", "Zn", "Zn", "Zn", "Zn", "Zn", "Zn", "Zn", "Zn"], "positions_angstrom": [[-2.059, 3.376, 5.5], [-9.522, 3.376, 5.5], [-1.668, 6.892, 5.501], [-9.131, 6.892, 5.501], [-4.406, 3.272, 5.561], [-11.868, 3.272, 5.561], [-6.784, 6.788, 5.561], [-14.246, 6.788, 5.561], [-4.18, 5.598, 5.518], [-11.643, 5.598, 5.518], [-7.01, 2.082, 5.517], [-14.473, 2.082, 5.517], [-0.591, 3.194, 6.141], [-8.054, 3.194, 6.141], [-3.137, 6.709, 6.142], [-10.6, 6.709, 6.142], [-4.153, 1.001, 6.192], [-11.616, 1.001, 6.192], [-7.038, 4.517, 6.192], [-14.501, 4.517, 6.192], [-0.87, 2.943, 7.774], [-8.333, 2.943, 7.774], [-2.858, 6.459, 7.774], [-10.321, 6.459, 7.774], [-6.56, 6.822, 7.823], [-14.023, 6.822, 7.823], [-4.633, 3.306, 7.822], [-12.096, 3.306, 7.822], [-4.654, 0.99, 8.697], [-12.117, 0.99, 8.697], [-6.54, 4.506, 8.697], [-14.003, 4.506, 8.697], [-0.968, 0.751, 9.0], [-8.432, 0.752, 8.967], [-2.772, 4.267, 8.995], [-10.221, 4.264, 8.968], [-2.834, 1.991, 9.85], [-10.297, 1.975, 9.818], [-0.896, 5.471, 9.85], [-8.355, 5.502, 9.814], [-4.696, 5.723, 9.925], [-12.167, 5.733, 9.921], [-6.476, 2.216, 9.908], [-13.95, 2.219, 9.938], [-0.515, 0.776, 11.492], [-7.989, 0.827, 11.478], [-3.252, 4.325, 11.546], [-10.658, 4.307, 11.47], [-4.259, 5.646, 11.522], [-11.693, 5.6, 11.498], [-6.939, 2.11, 11.49], [-14.374, 2.046, 11.532], [-0.451, 3.259, 11.976], [-7.967, 3.316, 11.872], [-3.185, 6.82, 11.89], [-10.645, 6.79, 11.892], [-0.841, 5.549, 12.195], [-8.31, 5.589, 12.163], [-2.884, 2.064, 12.204], [-10.328, 2.05, 12.162], [-5.615, 5.664, 12.406], [-13.005, 5.428, 12.424], [-5.617, 1.988, 12.412], [-13.02, 1.764, 12.38], [-13.198, 8.092, 14.281], [-12.549, 5.329, 14.391], [-11.497, 9.943, 15.326], [-15.836, 8.242, 15.166], [-14.957, 5.834, 15.378], [-14.123, 10.378, 15.281], [-18.611, 8.519, 15.395], [-17.713, 6.121, 15.217], [-16.752, 10.711, 15.271], [-21.012, 8.986, 14.382], [-20.352, 6.285, 14.337], [-19.383, 11.026, 15.278], [-23.685, 9.428, 15.252], [-22.84, 6.972, 15.244], [-22.0, 4.388, 15.32], [-25.704, 7.339, 15.218], [-24.727, 4.907, 15.235], [-14.364, 8.764, 17.493], [-13.473, 6.319, 17.539], [-12.637, 10.862, 17.574], [-17.022, 9.201, 17.564], [-16.141, 6.75, 17.555], [-15.264, 11.28, 17.596], [-19.706, 9.561, 17.582], [-18.816, 7.084, 17.58], [-17.911, 4.64, 17.567], [-22.292, 9.987, 17.58], [-21.395, 7.523, 17.494], [-20.541, 5.046, 17.526], [-24.928, 10.442, 17.544], [-24.045, 7.947, 17.513], [-23.161, 5.477, 17.565], [-11.771, 8.353, 17.566], [-25.827, 5.88, 17.506], [-13.233, 7.809, 19.866], [-12.355, 5.327, 19.866], [-11.477, 9.877, 19.866], [-15.867, 8.222, 19.866], [-14.989, 5.741, 19.866], [-14.111, 10.29, 19.866], [-18.501, 8.636, 19.866], [-17.623, 6.154, 19.866], [-16.745, 10.704, 19.866], [-21.135, 9.05, 19.866], [-20.257, 6.568, 19.866], [-19.379, 11.118, 19.866], [-23.769, 9.463, 19.866], [-22.891, 6.981, 19.866], [-22.013, 4.5, 19.866], [-25.525, 7.395, 19.866], [-24.647, 4.913, 19.866], [-14.404, 8.774, 22.236], [-13.526, 6.292, 22.236], [-12.648, 10.842, 22.236], [-17.038, 9.187, 22.236], [-16.16, 6.706, 22.236], [-15.282, 11.255, 22.236], [-19.672, 9.601, 22.236], [-18.794, 7.119, 22.236], [-17.916, 4.638, 22.236], [-22.306, 10.014, 22.236], [-21.428, 7.533, 22.236], [-20.55, 5.051, 22.236], [-24.94, 10.428, 22.236], [-24.062, 7.946, 22.236], [-23.184, 5.465, 22.236], [-11.77, 8.36, 22.236], [-25.818, 5.878, 22.236]]}, "structure_relaxed_by_DFT": {"cell_angstrom": [[0.0, 7.031, 0.0], [-14.926, 0.0, 0.0], [0.0, 0.0, 27.736]], "elements": ["O", "O", "O", "O", "La", "La", "La", "La", "O", "O", "O", "O", "Si", "Si", "Si", "Si", "O", "O", "O", "O", "O", "O", "O", "O", "O", "O", "O", "O", "La", "La", "La", "La", "La", "La", "La", "La", "O", "O", "O", "O", "O", "O", "O", "O", "O", "O", "O", "O", "Si", "Si", "Si", "Si", "O", "O", "O", "O", "La", "La", "La", "La", "O", "O", "O", "O", "Zn", "Zn", "Zn", "Zn", "Zn", "Zn", "Zn", "Zn", "Zn", "Zn", "Zn", "Zn", "Zn", "Zn", "Zn", "Zn", "Zn", "Zn", "Zn", "Zn", "Zn", "Zn", "Zn", "Zn", "Zn", "Zn", "Zn", "Zn", "Zn", "Zn", "Zn", "Zn", "Zn", "Zn", "Zn", "Zn", "Zn", "Zn", "Zn", "Zn", "Zn", "Zn", "Zn", "Zn", "Zn", "Zn", "Zn", "Zn", "Zn", "Zn", "Zn", "Zn", "Zn", "Zn", "Zn", "Zn", "Zn", "Zn", "Zn", "Zn", "Zn", "Zn", "Zn", "Zn", "Zn", "Zn", "Zn", "Zn"], "positions_angstrom": [[-2.059, 3.376, 5.5], [-9.522, 3.376, 5.5], [-1.668, 6.892, 5.501], [-9.131, 6.892, 5.501], [-4.406, 3.272, 5.561], [-11.868, 3.272, 5.561], [-6.784, 6.788, 5.561], [-14.246, 6.788, 5.561], [-4.18, 5.598, 5.518], [-11.643, 5.598, 5.518], [-7.01, 2.082, 5.517], [-14.473, 2.082, 5.517], [-0.591, 3.194, 6.141], [-8.054, 3.194, 6.141], [-3.137, 6.709, 6.142], [-10.6, 6.709, 6.142], [-4.153, 1.001, 6.192], [-11.616, 1.001, 6.192], [-7.038, 4.517, 6.192], [-14.501, 4.517, 6.192], [-0.87, 2.943, 7.774], [-8.333, 2.943, 7.774], [-2.858, 6.459, 7.774], [-10.321, 6.459, 7.774], [-6.56, 6.822, 7.823], [-14.023, 6.822, 7.823], [-4.633, 3.306, 7.822], [-12.096, 3.306, 7.822], [-4.654, 0.99, 8.697], [-12.117, 0.99, 8.697], [-6.54, 4.506, 8.697], [-14.003, 4.506, 8.697], [-0.96, 0.752, 8.981], [-8.426, 0.751, 8.953], [-2.781, 4.269, 8.981], [-10.227, 4.266, 8.955], [-2.833, 1.995, 9.839], [-10.297, 1.983, 9.808], [-0.896, 5.479, 9.842], [-8.354, 5.512, 9.808], [-4.71, 5.728, 9.926], [-12.185, 5.742, 9.918], [-6.458, 2.217, 9.907], [-13.939, 2.223, 9.938], [-0.514, 0.784, 11.491], [-7.984, 0.833, 11.475], [-3.268, 4.319, 11.543], [-10.672, 4.309, 11.459], [-4.27, 5.643, 11.524], [-11.704, 5.605, 11.494], [-6.929, 2.112, 11.488], [-14.363, 2.046, 11.531], [-0.435, 3.263, 11.981], [-7.956, 3.323, 11.862], [-3.191, 6.812, 11.892], [-10.653, 6.794, 11.884], [-0.843, 5.548, 12.172], [-8.324, 5.597, 12.145], [-2.858, 2.058, 12.181], [-10.31, 2.055, 12.139], [-5.619, 5.67, 12.422], [-13.005, 5.444, 12.438], [-5.621, 1.989, 12.43], [-13.016, 1.763, 12.39], [-13.177, 8.097, 14.303], [-12.564, 5.384, 14.418], [-11.514, 9.943, 15.32], [-15.811, 8.25, 15.227], [-14.975, 5.814, 15.384], [-14.12, 10.376, 15.261], [-18.576, 8.553, 15.39], [-17.722, 6.142, 15.242], [-16.761, 10.714, 15.299], [-20.998, 8.978, 14.405], [-20.363, 6.301, 14.353], [-19.409, 11.031, 15.261], [-23.703, 9.435, 15.273], [-22.808, 6.992, 15.251], [-22.014, 4.402, 15.306], [-25.65, 7.36, 15.22], [-24.735, 4.913, 15.261], [-14.372, 8.767, 17.508], [-13.483, 6.308, 17.52], [-12.65, 10.859, 17.556], [-17.032, 9.196, 17.559], [-16.155, 6.737, 17.549], [-15.276, 11.269, 17.569], [-19.711, 9.574, 17.552], [-18.826, 7.092, 17.556], [-17.932, 4.638, 17.555], [-22.299, 9.989, 17.548], [-21.41, 7.525, 17.526], [-20.553, 5.054, 17.504], [-24.948, 10.434, 17.545], [-24.059, 7.949, 17.511], [-23.18, 5.471, 17.527], [-11.786, 8.344, 17.528], [-25.836, 5.88, 17.518], [-13.234, 7.806, 19.813], [-12.356, 5.325, 19.813], [-11.478, 9.875, 19.813], [-15.868, 8.22, 19.813], [-14.99, 5.738, 19.813], [-14.112, 10.288, 19.813], [-18.502, 8.634, 19.813], [-17.624, 6.152, 19.813], [-16.746, 10.702, 19.813], [-21.136, 9.047, 19.813], [-20.258, 6.566, 19.813], [-19.38, 11.115, 19.813], [-23.77, 9.461, 19.813], [-22.892, 6.979, 19.813], [-22.014, 4.498, 19.813], [-25.526, 7.393, 19.813], [-24.648, 4.911, 19.813], [-14.404, 8.772, 22.183], [-13.526, 6.29, 22.183], [-12.648, 10.84, 22.183], [-17.038, 9.185, 22.183], [-16.16, 6.704, 22.183], [-15.282, 11.253, 22.183], [-19.672, 9.599, 22.183], [-18.794, 7.117, 22.183], [-17.916, 4.636, 22.183], [-22.306, 10.012, 22.183], [-21.428, 7.531, 22.183], [-20.55, 5.049, 22.183], [-24.94, 10.426, 22.183], [-24.062, 7.944, 22.183], [-23.184, 5.463, 22.183], [-11.77, 8.358, 22.183], [-25.818, 5.876, 22.183]]}, "notes_on_the_results": {"warnings": ["The ceramic's top, from which the height is taken, is at its highest O, and 0.26 Å above the bare face's. Of the atoms in its outer 1 Å, 4 of 12 O have risen by 0.21 to 0.26 Å and 4 of 12 O have sunk by 0.15 to 0.27 Å. The rest have kept their heights within 0.1 Å."]}, "run_times": ["search of a film's placings with PET-MAD (132 atoms): 119 s on 16 vCPUs (Intel Xeon).", "r²SCAN+rVV10 relaxation of a slab, 5 runs (64 to 132 atoms): 57 to 707 s each on 16 vCPUs (AMD EPYC, Intel Xeon).", "r²SCAN+rVV10 levels of a slab (132 atoms): 141 s on 16 vCPUs (Intel Xeon)."]}